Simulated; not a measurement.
{"formula": "Li4Pd3", "space_group": "I4/mmm", "property": "orbital make-up of the electronic states", "method": {"name": "r²SCAN, with Löwdin's projections of the states", "program": "our DFT code", "known_error": "In our tests on 61 crystals, our DFT code and VASP agreed within 0.05 eV on a centre and 1 point on a share nine times in ten, but another choice of orbitals often changes a share by 10 to 60% of itself, and typically moves a centre by 0.1 eV, or by 0.3 for an early metal's d and 0.7 for a metal's p."}, "notes": ["Our DFT code projects the states on free atoms' orbitals, made orthogonal by Löwdin's method, and our own script averages over energy, so counts and shares are approximate.", "A shell's centre is the mean energy of the middle 80% of its filled states, over all its element's atoms, and its marks are the means around their 10% and 90% points. Its count includes its share of the bonds, so a formally empty shell has one too.", "Energies are from the Fermi level, and states are counted down to −12 eV. A shell may have gaps between its marks, so its centre is a mean and needn't be a level. Weight in a distant band can pull a mark far out, and the centre too.", "Densities of states are of both spins, and are converged to about 5%, except beside narrow peaks and in dips. Those at the Fermi level are averaged over about 0.1 eV, so beside a steep edge they take in its tail."], "caution": "Some of these results are doubtful; see the notes after them.", "values": {"filled_shells": {"Pd 4d": {"electrons_per_atom": 9.6, "centre_eV": -2.39, "lower_mark_eV": -3.5, "upper_mark_eV": -1.2}}, "states_at_the_fermi_level_per_eV_per_atom": 0.22, "mean_states_per_eV_per_atom_in_ranges_from_the_fermi_level": {"−1.5 to 0 eV": 0.65, "−0.3 to 0 eV": 0.24, "0 to 0.3 eV": 0.23, "0 to 1.5 eV": 0.24}, "shares_at_the_fermi_level_percent": {"Pd 4d": 24, "the rest": 76}, "states_at_the_fermi_level_per_eV_per_atom_of_its_element": {"Pd 4d": 0.12}}, "structure": {"cell": {"a": 2.981, "c": 21.128}, "sites": [["Li", "4e", 0, 0, 0.2921], ["Li", "4e", 0, 0, 0.4302], ["Pd", "2a", 0, 0, 0], ["Pd", "4e", 0, 0, 0.1411]], "relaxed_in": "r²SCAN", "starting_structure": "a calculated one from the Alexandria database"}, "ground_state": {"method": "r²SCAN", "program": "our DFT code", "energy_above_hull_meV_per_atom": 21, "magnetic_order": "none"}, "notes_on_the_results": {"notes": ["Within 1.5 eV of the Fermi level the density of states, per eV and atom and averaged over about 0.1 eV, is highest (1.49) at the lower end of that range. Within 1.5 eV of the Fermi level it is lowest (0.22) at the Fermi level.", "The rest of the states lies in shells that aren't named, such as most elements' outer s, or in no orbital, as between the atoms. At the Fermi level it is so large that the named shells are a poor description. Most metals' empty p shells aren't projected on, so their neighbours' counts and shares take in part of that weight."]}, "run_times": {"this_property": ["Our DFT code, r²SCAN single point with density of states (7 atoms, 12×12×12 k-mesh, 22×22×22 k-mesh for the density of states): 20 s on 16 vCPUs (Intel Xeon)."]}}